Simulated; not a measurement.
{"formula": "V4P3", "space_group": "Cmcm", "property": "magnetic moments under pressure", "method": {"name": "r²SCAN, from cells of slightly less and more volume with the shape and atoms relaxed, at 0 K", "program": "dft", "known_error": "In our tests of r²SCAN on three strongly magnetic metals, the net moment's fall with pressure was within 12% of the measured one in two of them, but three times too small in YFe₂, and in 29 crystals whose d ln m/d ln V was 1 or more, another meta-GGA found no magnetic order in half, and typically differed by a factor of two in the rest."}, "notes": ["The remaining notes are on the crystal's structure and ground state.", "r²SCAN can give a metal moments that are too large, or that the real one lacks, and can choose the wrong order."], "caution": "The crystal's structure or ground state is in some doubt; see the notes after the results.", "values": {"log_moment_slope_with_log_volume": 8.78, "hydrostatic_bulk_modulus_GPa": 160}, "structure": {"cell": {"a": 3.24, "b": 13.178, "c": 17.332}, "sites": [["V", "4a", 0, 0, 0], ["V", "4c", 0, 0.0589, 0.25], ["V", "8f", 0, 0.2641, 0.1631], ["V", "8f", 0, 0.3359, 0.529], ["V", "8f", 0, 0.4647, 0.1196], ["P", "4c", 0, 0.4193, 0.25], ["P", "4c", 0, 0.6961, 0.25], ["P", "8f", 0, 0.0959, 0.1179], ["P", "8f", 0, 0.1594, 0.575]], "relaxed_in": "r²SCAN", "starting_structure": "a calculated one from the Materials Project"}, "ground_state": {"method": "r²SCAN", "program": "dft", "energy_above_hull_meV_per_atom": 0, "magnetic_order": "antiferromagnetic"}, "notes_on_the_results": {"notes": ["With 2% less and more volume (steps of 0.02 in ln V), and the shape and atoms relaxed, in the same magnetic order, the pressure changes by +3.39 and −3.02 GPa, which is a bulk modulus of 160 GPa. Each 1% of volume changes a by 0.37%, b by 0.22% and c by 0.40%.", "The integral of the spin density's size, which is 0.35 μB per atom, changes by −16.82% when squeezed and by +18.30% when stretched, so d ln m/d ln V is 8.78.", "The remaining notes are on the crystal's structure and ground state.", "Learned potentials relaxed some other structures of this formula and put them higher, and DFT didn't calculate them, so one may still be lower."]}, "run_times": {"this_property": ["r²SCAN relaxation in a fixed cell, 8 runs (56 atoms, 132 k-points, spin-polarised): from 3.9 min (3 steps) to 6.8 min (5 steps) on 16 vCPUs (AMD EPYC), summing to 45 min."]}}